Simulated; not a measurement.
{"fragment": "CHCHCCHCHCHCCO", "formula": "C8H5O", "face": "Rh(100)", "about": "Part of a network of reactions for the thermal atomic layer deposition of Rh on itself. The slab was cut from the crystal at rev-vdW-DF2's lattice (a = 3.811 Å), and is 7.6 Å thick, with its lowest 60% of atoms held. In rev-vdW-DF2 its surface energy is 14% above that of the lowest face that was tried, (111). In rev-vdW-DF2's tests of this slab with Cl, CO and an adatom, a finer k-mesh than the energies' moved an energy of adsorption by up to 0.01 eV (0.6%), a wider cell (where the site was the same) by 0.007 eV (0.4%), and more held layers by 0.02 eV (1.1%), where the percentages are of those energies' mean size.", "method": "Plane-wave PAW DFT. rev-vdW-DF2 made the structures and vibrations, from starts that learned potentials proposed, and r²SCAN+rVV10, optB88-vdW and RPBE are single points on those structures. optB88-vdW is close kin to rev-vdW-DF2, so their agreement shows little, and RPBE has no dispersion, so it binds large fragments too weakly. A star marks what is adsorbed. Each fragment is alone in its cell on a clean face, where a film that grows is crowded and rough. Energies are electronic, with no zero-point energy unless they say so. The slab is Rh80, with its lowest 48 atoms held, in a cell of 1.16 nm² by 22.5 Å, with a dipole correction. Its k-mesh is 2×2 shifted for structures and 3×3 for energies, which are extrapolated from a Gaussian smearing of 0.2 eV. Each energy had a search for lower electronic states. rev-vdW-DF2's also tested for a magnet, and the other methods have spin only where it found one. Free molecules and solids were relaxed in rev-vdW-DF2 too, in cells and meshes of their own, and each method has one cutoff for them and the slab. Atoms count as bonded within 1.22 times the sum of their covalent radii plus 0.1 Å, and hollows of different stacking aren't told apart. Wavenumbers are with the slab held still, so by the reduced mass the stretch of a bond to one of its atoms is too low, by up to about half where that atom is much the lighter.", "search": "The learned potential PET-MAD relaxed 112 starts, which were made by docking it at random sites. It then tried 96 changes to the lowest. Another learned potential relaxed 144 more starts. DFT relaxed 2 of the proposed structures.", "known_errors": ["Against 9 binding energies of H, O and small molecules on Ru, Rh and Ir, derived from measurements, the mean absolute error was 0.33 eV (29% of the mean size) in rev-vdW-DF2, 0.49 (43%) in r²SCAN+rVV10, 0.33 (29%) in optB88-vdW and 0.29 (25%) in RPBE. In rev-vdW-DF2, all of them were too strong. RPBE's error is mostly that of NH₃ and two alkanes, which it binds too weakly or not at all. In rev-vdW-DF2, 7 differences between them of over 0.2 eV (0.61 on average) were 25% off, and 100% had the right sign. So rev-vdW-DF2 missed our pass mark (0.2 eV and 25%, with differences under 50% off and 85% right in sign). Trends between faces are barely tested. No measured case had a halogen, a precursor or a large ligand, or was on Mo or a compound.", "A random 75 early fragments were searched again, about three times as hard and from another seed. In rev-vdW-DF2 that found a state over 0.1 eV lower (3% of a mean formation energy) in 6 of them, by at most 0.8 eV. The larger ones among them had had about 50 to 65 starts on PET-MAD, where later ones have 112."], "first_starts_that_became_something_else_on_PET-MAD": {"CCHCCHCHCHCCO* + H*": 5, "cyclo[C(CHCH)C(O)CCHCHCH]*": 4, "CHCCCHCHCHCCO* + H*": 3, "cyclo[C(CHCH)C(CO)CHCHCH]*": 3, "others": 14}, "formation_energy_eV": {"reaction": "8 CH4(g) + H2O(g) → CHCHCCHCHCHCCO* + 14.5 H2(g)", "rev-vdW-DF2": 6.98, "r²SCAN+rVV10": 7.78, "optB88-vdW": 7.1, "RPBE": 10.17, "range": "3.19 eV, 40% of their mean size (0.80 eV without RPBE)", "signs": "agree"}, "in_rev-vdW-DF2": {"bonded": "C to 2 Rh (×4); C to 1 Rh (×4)", "bonds_to_the_slab_Å": {"C1–Rh(s)": [2.0, 2.11], "C3–Rh(s)": [2.33], "C5–Rh(s)": [2.05, 2.05], "C6–Rh(s)": [2.25], "C8–Rh(s)": [2.25], "C10–Rh(s)": [2.14], "C12–Rh(s)": [2.02, 2.08], "C13–Rh(s)": [2.14, 2.21]}, "own_bonds_Å": {"C1–C3": 1.42, "C3–C5": 1.45, "C5–C6": 1.44, "C6–C8": 1.45, "C8–C10": 1.46, "C10–C12": 1.43, "C12–C13": 1.47, "C13–O14": 1.23}, "bader_charge_e": -0.85, "bader_charges_e": {"C1": -0.22, "C3": -0.06, "C5": -0.17, "C6": -0.07, "C8": -0.07, "C10": -0.06, "C12": -0.18, "C13": 0.74, "O14": -1.03}, "work_function_eV": {"clean": 5.37, "with_it": 4.96}, "d_band_centre_of_the_bonded_atoms_when_clean_eV": -1.69, "largest_move_of_a_slab_atom_Å": 0.26, "wavenumbers_cm-1": "92 113 160 200 257 264 296 322 345 357 392 420 449 477 508 565 576 655 693 735 795 816 854 871 922 938 1001 1072 1145 1176 1181 1199 1329 1344 1368 1394 1559 2973 3000 3010 3027 3040", "poses_and_their_eV_above_it_on_the_structures_mesh": [["C to 2 Rh (×4); C to 1 Rh (×4)", 0.0], ["C to 2 Rh (×4); C to 1 Rh (×4); O to 1 Rh", 0.07]], "structure_Å": "C1 0.00 0.00 1.61; H2 0.89 0.00 2.25; C3 -1.16 -0.69 2.04; H4 -1.08 -1.39 2.89; C5 -2.50 -0.32 1.61; C6 -3.63 -1.07 2.07; H7 -3.45 -1.98 2.67; C8 -4.99 -0.56 2.10; H9 -5.70 -1.13 2.71; C10 -5.20 0.88 2.09; H11 -6.00 1.28 2.73; C12 -4.27 1.79 1.49; C13 -4.18 3.24 1.65; O14 -4.19 3.93 2.66; Rh(s) -0.12 -1.51 0.13; Rh(s) -0.13 1.26 0.06; Rh(s) -2.84 -1.57 0.02; Rh(s) -2.79 1.19 0.25; Rh(s) -5.54 -1.44 0.11; Rh(s) -5.62 1.22 0.02; Rh(s) -5.54 3.92 0.04; Rh(s) -2.87 3.89 0.07"}, "run_times": ["a search for a fragment's poses with the learned potential PET-MAD (94 atoms): 1,251 s on 16 vCPUs (Intel Xeon).", "relaxations with a learned potential, and not DFT (94 atoms): 26 s on one shared H100.", "rev-vdW-DF2 relaxation of a slab, 3 runs (80 to 94 atoms): 67 to 422 s each on 16 vCPUs (AMD EPYC, Intel Xeon).", "rev-vdW-DF2 single point on a slab, with a search for lower electronic states, 4 runs (80 to 94 atoms): 26 to 590 s each on 16 vCPUs (AMD EPYC).", "r²SCAN+rVV10 single point on a slab, with a search for lower electronic states, 2 runs (80 to 94 atoms): 299 to 309 s each on 16 vCPUs (Intel Xeon).", "optB88-vdW single point on a slab, with a search for lower electronic states, 2 runs (80 to 94 atoms): 61 to 98 s each on 16 vCPUs (AMD EPYC, Intel Xeon).", "RPBE single point on a slab, with a search for lower electronic states, 2 runs (80 to 94 atoms): 41 to 130 s each on 16 vCPUs (Intel Xeon).", "rev-vdW-DF2 force constants of an adsorbate by finite differences in the DFT code, 3 runs (94 atoms): 558 to 746 s each on 16 vCPUs (AMD EPYC)."]}